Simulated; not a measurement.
{"formula": "NaBH4", "space_group": "P4_2/nmc", "property": "dielectric response", "method": {"name": "r²SCAN perturbation theory, at 0 K", "program": "dft", "known_error": "In our tests against measurements, in r²SCAN, electronic permittivities of main-group and closed-shell compounds were typically 4% too high (65 crystals), and static ones under 20 were 4% off (85, mostly measured at room temperature)."}, "notes": ["The indices and the reflectance, at normal incidence, hold well below the gap and above the vibrations, and the polarisability is by Clausius and Mossotti's relation. A single permittivity is a mean over directions, and the single index and the reflectance follow from the mean electronic permittivity. The principal indices are listed lowest first, and the birefringence is their spread.", "Tensors have x along a and y in the plane of a and b, and a Born tensor is that of the atom at its site's listed position, with a row for each direction of the field.", "The listed frequencies are harmonic, at Γ and transverse, with each degenerate set given once. Stability away from Γ wasn't calculated.", "The remaining notes are on the crystal's structure and ground state.", "The gap in r²SCAN is typically 20 to 30% too narrow, by our tests."], "structure": {"origin_choice": 2, "cell": {"a": 4.294, "c": 5.802}, "sites": [["Na", "2a", 0.75, 0.25, 0.75], ["B", "2b", 0.75, 0.25, 0.25], ["H", "8g", 0.25, 0.5175, 0.6295]], "relaxed_in": "r²SCAN", "starting_structure": "a calculated one from the Materials Project"}, "values": {"static_permittivity": 6.74, "electronic_permittivity": 2.47, "ionic_permittivity": 4.26, "refractive_index": 1.57, "principal_refractive_indices": [1.56, 1.578, 1.578], "birefringence": 0.018, "reflectance_below_the_gap": 0.049, "electronic_polarisability_Å3_per_formula_unit": 4.2, "static_permittivity_tensor": [[7.64, 0, 0], [0, 7.64, 0], [0, 0, 4.93]], "electronic_permittivity_tensor": [[2.49, 0, 0], [0, 2.49, 0], [0, 0, 2.43]], "born_charges_e": [{"site": "Na", "mean": 1.1, "tensor": [[1.09, 0, 0], [0, 1.09, 0], [0, 0, 1.11]]}, {"site": "B", "mean": 0.19, "tensor": [[0.2, 0, 0], [0, 0.2, 0], [0, 0, 0.17]]}, {"site": "H", "mean": -0.32, "tensor": [[-0.18, 0, 0], [0, -0.47, -0.21], [0, -0.19, -0.32]]}], "infrared_active_frequencies_cm-1": [153, 223, 276, 1131, 1158, 2394, 2426], "permittivity_that_each_adds": [3.35, 0.8, 0.01, 0.02, 0.01, 0.05, 0.02], "other_optical_frequencies_cm-1": [105, 156, 166, 189, 277, 382, 410, 1144, 1163, 1274, 1289, 1303, 1305, 2389, 2394, 2427, 2465], "highest_polar_longitudinal_frequency_cm-1": 2458}, "measured": ["Measured on NaBH4 (rock salt type, face-centred cubic, Fm-3m): highest zone-centre phonon 2325 cm⁻¹ (powder, Raman spectroscopy).", "Measured on NaBH4 (crystalline NaBH4, Fm-3m): highest zone-centre phonon 2330 cm⁻¹ (powder, Raman spectroscopy).", "Measured on NaBH4 (Fm-3m): refractive index 1.547 (at 589 nm).", "Measured on NaBH4 (Fm-3m): refractive index 1.542 (at 589 nm, 298 K)."], "ground_state": {"method": "r²SCAN", "program": "dft", "energy_above_hull_meV_per_atom": 0, "magnetic_order": "none"}, "notes_on_the_results": {"notes": ["Of the 4.26 that the ions add to the mean permittivity, 3.35 comes from the vibration at 153 cm⁻¹ (kinetic energy 45% B, 38% Na and 17% H) and 0.80 from that at 223 cm⁻¹ (46% B, 39% Na and 15% H). The polar vibrations' mean frequency, weighted by what each adds and taken over inverse squares, is 164 cm⁻¹.", "The lowest optical vibration's kinetic energy is 98% Na, and the highest one's 91% H.", "The structure's symmetry forbids piezoelectricity."]}, "run_times": {"this_property": ["r²SCAN DFPT Γ-point phonons, permittivity and Born charges with their ground state (12 atoms, 96 k-points, further k-points of its own for the field's response): 17 s on 4 vCPUs (Intel Xeon Platinum 8488C)."]}}